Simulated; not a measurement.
{"formula": "Li2AgCrF8", "space_group": "Cmmm", "property": "refractive index and optical absorption", "method": {"name": "r²SCAN+U by independent particles, moved to HSE06's gap, without excitons, local fields, phonons or spin–orbit coupling", "program": "dft", "known_error": "We have no test on magnets, and in our tests on 54 other crystals with direct gaps over 1.2 eV, it missed the refractive index measured below the gap by 3% on average."}, "notes": ["HSE06 can hold up moments and open a false gap in a compound that is really a metal, as many with one d electron or a mixed valence are.", "The onsets share the error of HSE06's gap. In our tests on 44 magnetic insulators of 3d metals, HSE06 missed the measured gap, mostly an edge of absorption, by 0.7 eV on average, and was usually too wide.", "The remaining notes are on the crystal's structure and ground state.", "r²SCAN+U can choose the wrong magnetic order, or give one to a crystal that really has none."], "caution": "Some of these results are doubtful; see the notes after them.", "structure": {"cell": {"a": 6.48, "b": 6.424, "c": 6.605}, "sites": [["Li", "4k", 0, 0, 0.2361], ["Ag", "2b", 0.5, 0, 0], ["Cr", "2c", 0.5, 0, 0.5], ["F", "4g", 0.1879, 0, 0], ["F", "4h", 0.2231, 0, 0.5], ["F", "8n", 0, 0.3022, 0.2977]], "relaxed_in": "r²SCAN+U (U = 1 eV on Cr)", "starting_structure": "a calculated one from the Alexandria database"}, "values": {"refractive_index_at_long_wavelengths": 1.71, "electronic_permittivity": 2.93, "refractive_index_at_589_nm": 1.79, "refractive_index_at_589_nm_by_polarisation": {"along a": 2.03, "along b": 1.59, "along c": 1.73}, "birefringence_at_long_wavelengths": 0.323, "birefringence_at_589_nm": 0.443, "abbe_number": null, "onset_of_direct_absorption_at_1_per_μm_eV": 3.06, "onset_above_band_gap_eV": 0.62, "onset_of_direct_absorption_at_10_per_μm_eV": 3.16, "direct_absorption_at_589_nm_per_μm": 0, "efficiency_of_an_ideal_solar_cell_0.5_μm_thick_by_direct_absorption_percent": 5.8}, "ground_state": {"method": "r²SCAN+U", "program": "dft", "energy_above_hull_meV_per_atom": 33, "magnetic_order": "antiferromagnetic"}, "notes_on_the_results": {"notes": ["Every transition is moved up by 1.86 eV, which makes the least direct gap 2.45 eV, as in HSE06. That is also its band gap, to within 0.02 eV.", "The transition across r²SCAN+U's least direct gap is forbidden or nearly so: its Kane energy 2|p|²/m is under 0.01 eV. No transition at that point up to 3.0 eV higher has a mean Kane energy of 1 eV.", "Direct absorption that is under 1 per μm, but can still matter in a thick piece, begins at the least direct gap of 2.45 eV.", "Some polarisation reaches 1 per μm at 2.71 eV, and each has done so by 3.03 eV. But they don't all reach it at once until 3.32 eV. By axis, it is first reached at 3.06 eV along a, 3.06 eV along b and 2.95 eV along c.", "Up to 9 eV, the mean ε₂, smoothed by 0.1 eV, has peaks of 2.9 at 3.3 eV, 1.8 at 4.1 eV, 3.1 at 5.3 eV and 1.4 at 6.7 eV.", "The mean index rises by 0.0969 from 656 to 486 nm, for an Abbe number of 8.2, which doesn't count, since the crystal absorbs at or near those wavelengths.", "Sunlight (AM1.5G) offers 6.9 mA/cm² above the band gap of 2.44 eV, of which a film 500 nm thick on a mirror, with no reflection at its front, absorbs 3.0. With only the radiative loss of a perfect absorber with that gap, a film's efficiency would be 5.8%. That is as uncertain as the absorption near the edge.", "The shift exceeds the gap that it corrects, so the strength of the absorption near the edge is uncertain. Where that absorption is strong, the index is uncertain too, even at long wavelengths. In a magnet one shift for all transitions is crude, and those within an ion's own shell, which colour many such crystals, are missing.", "The order of its spins splits polarisations that the given structure makes alike, so the spread of the onsets is unsure, and the birefringence may owe something to that order.", "The remaining notes are on the crystal's structure and ground state.", "The crystal has moments on Ag, which has no U, and in our tests on such compounds the gap in r²SCAN+U was typically a third of HSE06's."]}, "run_times": {"this_property": ["HSE06 single point with band energies (24 atoms, 30 k-points, bands at 8 k-points, spin-polarised): 41 s on 16 vCPUs (Intel Xeon).", "r²SCAN+U single point with independent-particle optics (24 atoms, 140 k-points, 70-point k-mesh for the optics, 169 bands, k·p interpolation between the k-points, spin-polarised): 2.2 min on 16 vCPUs (Intel Xeon).", "r²SCAN+U single point with independent-particle optics (24 atoms, 140 k-points, 1 k-point for the optics, 40 empty bands, spin-polarised): 36 s on 16 vCPUs (Intel Xeon).", "Together these used 56 vCPU-minutes."]}}